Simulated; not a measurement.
{"molecule": "Pd(OH)(dmap)", "what": "The cross section and rate for the ionisation of (1-dimethylamino-2-propoxo)(hydroxo)palladium by electrons, with its polarisability, in the gas", "formula": "C5H13NO2Pd", "ligands": {"OH": "hydroxo", "dmap": "1-dimethylamino-2-propoxo"}, "about": "Each species is calculated as one molecule in vacuum, in its lowest form found. Molecules are chosen to fill series, and some have never been made.", "series": ["The ions of M(OH)(dmap), in the gas", "The ions of Pd(OH)X, in the gas"], "method": {"structure": "The lowest form found of the neutral, a singlet, from starts that the learned potential OrbMol-v2 proposed. It was relaxed in ωB97X-D3(BJ), in PySCF.", "cross_section": "The binary-encounter-Bethe (BEB) model of Kim and Rudd (Phys. Rev. A 50, 3954), a formula with no fitted constant, on the binding and kinetic energies of Hartree–Fock orbitals from PySCF 2.15.1. Those are in def2-TZVP. The level with the largest share (92%) of the orbital that ωB97X-D3(BJ)'s ion lacks is moved to ωB97M-V's vertical ionisation energy, as is any that lies above that, and the others keep Hartree–Fock's energies, which are often too deep. The rates depend strongly on those levels, so they're rougher than the peak. It's the total over all the ions that a collision gives, but leaves out excitation followed by autoionisation. Orbitals of like energies are listed together. Atoms beyond Ne have that basis uncontracted, and SBKJC core potentials, after Huo and Kim (Chem. Phys. Lett. 319, 576). Ionisation from those cores is left out.", "on_G₀W₀'s_levels": "The same sum, on ωB97X-D3(BJ)'s orbitals in that basis, with their binding energies from PySCF's G₀W₀ (density-fitted, by analytic continuation), and with no level moved. Each estimates a band of the photoelectron spectrum, without spin–orbit coupling, though beyond about 20 eV a real band often breaks up into satellites. Levels that DFT puts deeper than 40 eV only keep DFT's energies, and are marked so. A level's make-up is Löwdin's, in the free atoms' orbitals.", "dipole_and_polarisability": "ωB97M-V without its VV10 term, in PySCF, with all electrons in x2c-TZVPPall and diffuse functions. The polarisability is the electronic part alone, from the dipole in small static fields."}, "checks_against_measurements": ["On 1 measured peak cross section of a transition metal's compound, BEB on Hartree–Fock's levels is off by 0.30 Å² (2.0%), but that is too few to judge. BEB on G₀W₀'s levels is off by 9.7%.", "The rates, and the cross sections away from the peak, aren't checked.", "On 23 measured first photoelectron bands of transition metals' compounds (mostly closed shells), G₀W₀ is off by a mean of 0.25 eV (2.6%) and at most 0.7 eV, which passes the limit of 5% that was set beforehand. Their deeper levels aren't checked.", "On 16 measured polarisabilities (of hydrides, halides, three metallocenes and OsO4), ωB97M-V is off by a mean of 0.31 Å³ (3.6%), which passes the limit of 6% that was set beforehand, as do its trends. It had no case like this one, so this counts as unchecked."], "vertical_ionisation_energy_eV": {"ωB97M-V": 7.96, "PBE0-D3(BJ)": 7.67, "r²SCAN-D4": 7.37, "B2GP-PLYP-D3(BJ)": 8.06}, "Hartree–Fock_orbitals_[binding_eV,kinetic_eV,electrons]": [[10.1, 64.9, 2, "moved to the ionisation energy"], [10.5, 62.3, 2], [11.1, 62.4, 4], [12.3, 65.0, 2], [13.1, 74.7, 2], [13.2, 58.2, 2], [13.5, 51.8, 2], [13.7, 44.8, 2], [14.1, 56.0, 2], [14.4, 52.2, 2], [14.5, 35.4, 2], [14.8, 53.6, 2], [15.0, 36.3, 2], [15.6, 36.8, 4], [16.1, 38.6, 2], [16.6, 47.9, 2], [17.2, 36.1, 2], [17.9, 36.5, 2], [18.5, 32.8, 2], [19.0, 29.4, 2], [21.2, 38.3, 2], [23.2, 39.7, 2], [25.9, 37.1, 2], [26.8, 36.9, 2], [27.8, 42.4, 2], [33.3, 72.6, 2], [34.3, 59.9, 2], [35.2, 53.7, 2], [70.2, 70.7, 6], [109.7, 44.9, 2], [306.4, 436.0, 10], [425.4, 602.0, 2], [557.3, 794.5, 4]], "BEB_cross_section_Å²": {"8 eV": 0.00457, "10 eV": 0.285, "12 eV": 0.799, "15 eV": 2.31, "20 eV": 6.69, "30 eV": 13.9, "50 eV": 20.6, "70 eV": 22.6, "100 eV": 22.7, "200 eV": 18.9, "500 eV": 11.5, "1000 eV": 7.1}, "its_peak": {"eV": 85, "Å²": 22.9}, "BEB_rate_coefficient_for_Maxwellian_electrons_m³_per_s": {"kT = 2 eV": {"value": 5e-16, "with_the_methods'_highest_and_lowest_ionisation_energies": [4.9e-16, 6.4e-16]}, "kT = 3 eV": {"value": 3.8e-15, "with_the_methods'_highest_and_lowest_ionisation_energies": [3.7e-15, 4.3e-15]}, "kT = 5 eV": {"value": 2.5e-14, "with_the_methods'_highest_and_lowest_ionisation_energies": [2.5e-14, 2.6e-14]}, "kT = 10 eV": {"value": 1.4e-13, "with_the_methods'_highest_and_lowest_ionisation_energies": [1.4e-13, 1.4e-13]}}, "on_G₀W₀'s_levels": {"G₀W₀_levels_[binding_eV,kinetic_eV,electrons,make-up]": [[8.1, 74.2, 2, "61% O 2p, 28% Pd 4d"], [8.6, 72.3, 2, "56% O 2p, 32% Pd 4d"], [9.1, 69.0, 2, "55% Pd 4d, 21% O 2p"], [9.4, 62.0, 2, "83% O 2p"], [10.1, 75.7, 4, "69% Pd 4d"], [11.1, 64.5, 2, "45% Pd 4d, 35% O 2p"], [11.6, 64.0, 2, "45% Pd 4d, 31% O 2p"], [12.4, 44.3, 4, "34% C 2p, 24% H 1s"], [13.0, 45.0, 4, "39% C 2p, 24% O 2p"], [13.7, 32.9, 2, "57% C 2p, 33% H 1s"], [14.1, 32.2, 2, "55% C 2p, 37% H 1s"], [14.4, 41.9, 2, "33% O 2p, 33% C 2p"], [14.5, 34.5, 2, "54% C 2p, 26% H 1s"], [15.0, 32.8, 2, "51% C 2p, 30% H 1s"], [15.0, 42.2, 2, "38% C 2p, 27% O 2p"], [15.7, 34.7, 2, "48% C 2p, 21% H 1s"], [16.5, 37.2, 2, "43% C 2p, 21% N 2p"], [17.1, 32.7, 2, "49% C 2p, 22% N 2p"], [17.4, 29.4, 2, "49% C 2p, 21% N 2p"], [19.0, 39.2, 2, "32% C 2p, 24% H 1s"], [20.8, 40.6, 2, "32% H 1s, 28% C 2s"], [22.9, 38.2, 2, "45% C 2s, 26% H 1s"], [23.9, 38.0, 2, "46% C 2s, 29% H 1s"], [24.2, 44.5, 2, "44% C 2s"], [28.2, 73.3, 2, "76% O 2s"], [28.9, 64.8, 2, "49% O 2s"], [30.0, 49.1, 2, "37% N 2s, 26% C 2s"], [60.7, 70.9, 6, "99% Pd 4p", "DFT's"], [96.0, 45.5, 2, "99% Pd 4s", "DFT's"], [280.5, 435.5, 10, "99% C 1s", "DFT's"], [394.7, 601.5, 2, "100% N 1s", "DFT's"], [521.2, 793.9, 4, "100% O 1s", "DFT's"]], "BEB_cross_section_Å²": {"10 eV": 0.529, "12 eV": 1.75, "15 eV": 4.45, "20 eV": 10.1, "30 eV": 18.5, "50 eV": 25.7, "70 eV": 27.5, "100 eV": 27.2, "200 eV": 22.3, "500 eV": 13.4, "1000 eV": 8.21}, "its_peak": {"eV": 80, "Å²": 27.7}, "BEB_rate_coefficient_for_Maxwellian_electrons_m³_per_s": {"kT = 2 eV": 9.4e-16, "kT = 3 eV": 6.5e-15, "kT = 5 eV": 3.9e-14, "kT = 10 eV": 1.9e-13}, "agreement": "Its first level, at 8.12 eV, is 2% above ωB97M-V's vertical ionisation energy. Its peak is 21% above that on Hartree–Fock's levels, and its rate at kT = 3 eV is 73% above theirs."}, "in_ωB97M-V": {"dipole_moment_D": 4.59, "mean_polarisability_Å³": 16.9}, "atoms_in_ωB97X-D3(BJ)_Å": "Pd 0.000 0.000 0.000; O 1.209 1.383 0.664; H 1.497 1.195 1.565; O -1.109 -1.402 -0.792; C -2.426 -0.962 -0.959; C -3.367 -2.148 -1.145; C -2.802 -0.134 0.268; N -1.744 0.895 0.504; C -1.905 2.064 -0.388; C -1.743 1.352 1.907; H -2.518 -0.311 -1.859; H -3.334 -2.800 -0.258; H -3.039 -2.738 -2.013; H -4.407 -1.823 -1.315; H -3.786 0.364 0.194; H -2.804 -0.800 1.143; H -1.047 2.733 -0.243; H -2.846 2.590 -0.146; H -1.933 1.732 -1.433; H -2.712 1.826 2.146; H -1.584 0.492 2.570; H -0.926 2.071 2.040", "run_times": ["ωB97X-D3(BJ) relaxations of a neutral species, with its vibrations, and its single points in four functionals and with spin–orbit coupling, and its ions at that structure, its Hartree–Fock orbitals and its dipole in small fields, in PySCF (22 atoms): 2,834 s on 8 vCPUs (Intel Xeon).", "ωB97X-D3(BJ) single points of a neutral and its cation, with the neutral's Hartree–Fock orbitals and G0W0 levels, in PySCF (22 atoms): 252 s on 8 vCPUs (AMD EPYC)."]}